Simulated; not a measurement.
{"formula": "BaCuSb", "space_group": "P6_3/mmc", "property": "phonon-limited electrical resistivity", "method": {"name": "An attempt at harmonic phonons and their coupling to the electrons by linear response in PBEsol, with spin–orbit coupling, and then at the Boltzmann equation, whose result our own script scales to the converged plasma energy", "program": "dft"}, "notes": ["The second relaxation and the linear response have no dispersion forces.", "The second relaxation has no spin–orbit coupling.", "It's in PBEsol since the DFT code's linear response in r²SCAN doesn't take spin–orbit coupling."], "caution": "Some of these results are doubtful; see the notes after them.", "structure": {"cell": {"a": 4.572, "c": 9.517}, "sites": [["Ba", "2a", 0, 0, 0], ["Cu", "2c", "1/3", "2/3", 0.25], ["Sb", "2d", "1/3", "2/3", 0.75]], "relaxed_in": "r²SCAN+rVV10", "starting_structure": "a calculated one from the Materials Project"}, "values": {"resistivity_300K_microohm_cm": null}, "ground_state": {"method": "r²SCAN+rVV10", "program": "dft", "energy_above_hull_meV_per_atom": 0, "magnetic_order": "none"}, "notes_on_the_results": {"notes": ["No value is given. It is a semimetal or a poor metal, with a plasma energy of 1.3 eV in PBEsol, whose few carriers depend too much on the functional and the mesh.", "The run's numbers follow all the same. They may be far off.", "The DFT code relaxed the crystal again in PBEsol, where its volume is 2.5% smaller. Linear response gave its harmonic phonons and their coupling to the electrons, with spin–orbit coupling, on a mesh that stands for a supercell 14 Å wide. The electrons' smearing of 0.4 eV, with which the phonons were calculated, can hide a weak charge-density wave. For the sums over the Fermi surface, the phonons and their coupling were interpolated onto a much denser mesh.", "By the Boltzmann equation, phonons give a perfect crystal 71.3 μΩ cm at 300 K, as the inverse of its mean conductivity. It is 55.1 in the plane of a and b, and 173 along c.", "Carriers, in PBEsol: a plasma energy of 1.28 eV, 0.12 states per eV per atom at the Fermi level, and a root mean square speed of 0.39 × 10⁶ m/s. The plasma energy is a root mean square over directions. It is 1.46 in the plane of a and b, and 0.816 along c.", "Scattering: λ = 0.09, and λ_tr = 0.11 with each collision counted by how much it turns the current. Half of λ_tr comes from phonons under 11.5 meV. The lifetime, by Drude's formula, is 41.8 fs.", "In μΩ cm, the resistivity is 1207 λ_tr over the square of the plasma energy in eV, times 0.98 for how fully 300 K excites the phonons, and times 0.93 for the rest: the current favours the states that scatter least, and the bands change within kT of the Fermi level. With only the temperature and the phonons' excitation changed, as in Ziman's formula, it rises by 0.345% per K at 300 K, and falls to 15 μΩ cm at 77 K, where that formula errs high. Half of the resistivity at 77 K comes from phonons under 9.8 meV.", "The mean free path, weighted by the current, is 18.8 nm. A square wire 8 nm wide along the best of three directions at right angles would have 155 μΩ cm, if its walls scatter every electron diffusely. Wires in other directions may differ: in our two tests on cubic metals, they gave up to 7% more in NiAl, and about twice as much in ReO₃.", "By Drude's formula, the resistivity is scaled from the plasma energy on the Fermi surface's mesh to the converged one. The mean free path isn't scaled, and its change with the mesh isn't given. With an eighth of the points on the mesh for the Fermi surface, the resistivity comes out within 1%, and changes by up to 4% along single directions, and the wire's differs by 3%. The full mesh's density of states is within 3% of the converged one. The phonons' own mesh wasn't refined. At q = (0.5, 0, 0) and q = (0.5, 0, 0.5) in the reciprocal axes of the cell that is given, where a distortion would double the primitive cell, the phonons are merely interpolated, so an instability there could be missed.", "The remaining notes are on the crystal's structure and ground state.", "The ground state's bands, in r²SCAN+rVV10, touch or overlap only slightly, and that functional can close a real gap."], "on_the_method": {"known_error": "In our tests on 16 heavy metals it gave 0.6 to 1.3 times the measured resistivities, and typically 0.85 times. Those runs had passed the checks that this one failed."}}, "run_times": {"this_property": ["PBEsol single point, 2 runs (6 atoms): 5 s (75 k-points) and 9 s (726 k-points) on 4 vCPUs (AMD EPYC).", "PBEsol relaxation (6 atoms, 256 k-points, 4 steps): 10 s on 4 vCPUs (AMD EPYC).", "PBEsol+SOC DFPT electron–phonon coupling with its ground state, Boltzmann resistivity and Eliashberg equations (6 atoms, 144 k-points, 18-point q-mesh, 3,888-point fine k- and q-mesh): 69 min on 60 vCPUs (AMD EPYC).", "Together these used 69 vCPU-hours."]}}